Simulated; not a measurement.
{"series": "recombinative desorption, as the cover of the other sites changes (reaction: Cl* + H* → HCl(g); crystal: Ge; face: (001)-2×1; strain: strained by −3.0% in its plane; at the two atoms of one dimer (Ge–Cl and Ge–H))", "what_changes": "the cover of the other sites", "about": "These values are gathered from the members' own records, and the series may have further members that aren't given here. A pair of members is compared in the methods that have both. The methods disagree on it if two put it in opposite orders, each by more than any stated margin, and it's otherwise too close to tell if one is within that margin. Signs are counted likewise. A percentage is null where the mean size is within the margin. Agreement between methods doesn't show that they're right.", "quantities": [{"quantity": "the barrier from the lowest earlier minimum on the surface to the saddle, in eV", "methods_and_checks": [{"for": ["H"], "about": "Plane-wave PAW DFT on slabs in the DFT code, with no zero-point terms. A learned potential proposed the structures, r²SCAN+rVV10 converged them, and any other method is a single point on those. This sort of step missed our check against measurements. Against 6 measured barriers to the desorption of H₂ from Si, Ge and diamond, and of HCl and HBr from Ge, with zero-point terms added and the lowest of our mechanisms for each, r²SCAN+rVV10 was off by 0.33 eV on average (15% of their mean size), and too high in 4. On the same structures the error was 0.34 eV (15%) in HSE06-D3(BJ), 0.43 eV (19%) in rev-vdW-DF2, 0.49 eV (21%) in RPBE. Of 8 differences over 0.3 eV between those cases, r²SCAN+rVV10 had the right sign in 8, and was off by 0.63 eV (39%) on average. Most of the references rest on desorption peaks with an assumed prefactor, and are uncertain by about 15%. The largest misses, on diamond, are each for one mechanism. RPBE has no dispersion term, so can put a state that dispersion binds, as it does a large adsorbed molecule, far too high. The methods' agreement is therefore also counted without it. A value “on a cluster” is a hybrid's on the slab, corrected to the named method on a cluster that is cut from it, and so isn't independent of that hybrid's."}, {"for": ["none"], "about": "Plane-wave PAW DFT on slabs in the DFT code, with no zero-point terms. A learned potential proposed the structures, r²SCAN+rVV10 converged them, and any other method is a single point on those. This sort of step missed our check against measurements. Against 6 measured barriers to the desorption of H₂ from Si, Ge and diamond, and of HCl and HBr from Ge, with zero-point terms added and the lowest of our mechanisms for each, r²SCAN+rVV10 was off by 0.33 eV on average (15% of their mean size), and too high in 4. On the same structures the error was 0.34 eV (15%) in HSE06-D3(BJ), 0.43 eV (19%) in rev-vdW-DF2, 0.49 eV (21%) in RPBE. Of 8 differences over 0.3 eV between those cases, r²SCAN+rVV10 had the right sign in 8, and was off by 0.63 eV (39%) on average. Most of the references rest on desorption peaks with an assumed prefactor, and are uncertain by about 15%. The largest misses, on diamond, are each for one mechanism. RPBE has no dispersion term, so can put a state that dispersion binds, as it does a large adsorbed molecule, far too high. The methods' agreement is therefore also counted without it."}], "members": [{"member": "H", "r²SCAN+rVV10": 1.79, "HSE06-D3(BJ)": 1.79, "rev-vdW-DF2": 1.48, "RPBE": 1.5, "ωB97M-V on a cluster": 1.98}, {"member": "none", "r²SCAN+rVV10": 1.64, "HSE06-D3(BJ)": 1.65, "rev-vdW-DF2": 1.4, "RPBE": 1.43}], "agreement": {"margin": 0.03, "all methods but RPBE and ωB97M-V on a cluster": {"on_each_member's_sign": {"agree": 2, "disagree": 0}, "on_each_pair's_order": {"agree": 1, "disagree": 0}}, "all methods": {"on_each_member's_sign": {"agree": 2, "disagree": 0}, "on_each_pair's_order": {"agree": 1, "disagree": 0}}, "HSE06-D3(BJ) against r²SCAN+rVV10": {"on_each_member's_sign": {"agree": 2, "disagree": 0}, "on_each_pair's_order": {"agree": 1, "disagree": 0}, "mean_difference": 0.005, "mean_absolute_difference_as_percent_of_the_mean_size": 0.3, "mean_absolute_difference_in_changes_between_members_as_percent_of_their_mean_size": 6.7}, "rev-vdW-DF2 against r²SCAN+rVV10": {"on_each_member's_sign": {"agree": 2, "disagree": 0}, "on_each_pair's_order": {"agree": 1, "disagree": 0}, "mean_difference": -0.275, "mean_absolute_difference_as_percent_of_the_mean_size": 16.0, "mean_absolute_difference_in_changes_between_members_as_percent_of_their_mean_size": 46.7}, "RPBE against r²SCAN+rVV10": {"on_each_member's_sign": {"agree": 2, "disagree": 0}, "on_each_pair's_order": {"agree": 1, "disagree": 0}, "mean_difference": -0.25, "mean_absolute_difference_as_percent_of_the_mean_size": 14.6, "mean_absolute_difference_in_changes_between_members_as_percent_of_their_mean_size": 53.3}}}, {"quantity": "the largest rise on the whole way from the reactants to the products, any desorption included, in eV", "methods_and_checks": [{"for": ["H"], "about": "Plane-wave PAW DFT on slabs in the DFT code, with no zero-point terms. A learned potential proposed the structures, r²SCAN+rVV10 converged them, and any other method is a single point on those. This sort of step missed our check against measurements. Against 6 measured barriers to the desorption of H₂ from Si, Ge and diamond, and of HCl and HBr from Ge, with zero-point terms added and the lowest of our mechanisms for each, r²SCAN+rVV10 was off by 0.33 eV on average (15% of their mean size), and too high in 4. On the same structures the error was 0.34 eV (15%) in HSE06-D3(BJ), 0.43 eV (19%) in rev-vdW-DF2, 0.49 eV (21%) in RPBE. Of 8 differences over 0.3 eV between those cases, r²SCAN+rVV10 had the right sign in 8, and was off by 0.63 eV (39%) on average. Most of the references rest on desorption peaks with an assumed prefactor, and are uncertain by about 15%. The largest misses, on diamond, are each for one mechanism. RPBE has no dispersion term, so can put a state that dispersion binds, as it does a large adsorbed molecule, far too high. The methods' agreement is therefore also counted without it. A value “on a cluster” is a hybrid's on the slab, corrected to the named method on a cluster that is cut from it, and so isn't independent of that hybrid's."}, {"for": ["none"], "about": "Plane-wave PAW DFT on slabs in the DFT code, with no zero-point terms. A learned potential proposed the structures, r²SCAN+rVV10 converged them, and any other method is a single point on those. This sort of step missed our check against measurements. Against 6 measured barriers to the desorption of H₂ from Si, Ge and diamond, and of HCl and HBr from Ge, with zero-point terms added and the lowest of our mechanisms for each, r²SCAN+rVV10 was off by 0.33 eV on average (15% of their mean size), and too high in 4. On the same structures the error was 0.34 eV (15%) in HSE06-D3(BJ), 0.43 eV (19%) in rev-vdW-DF2, 0.49 eV (21%) in RPBE. Of 8 differences over 0.3 eV between those cases, r²SCAN+rVV10 had the right sign in 8, and was off by 0.63 eV (39%) on average. Most of the references rest on desorption peaks with an assumed prefactor, and are uncertain by about 15%. The largest misses, on diamond, are each for one mechanism. RPBE has no dispersion term, so can put a state that dispersion binds, as it does a large adsorbed molecule, far too high. The methods' agreement is therefore also counted without it."}], "members": [{"member": "H", "r²SCAN+rVV10": 2.09, "HSE06-D3(BJ)": 2.07, "rev-vdW-DF2": 1.67, "RPBE": 1.5, "ωB97M-V on a cluster": 2.13}, {"member": "none", "r²SCAN+rVV10": 1.91, "HSE06-D3(BJ)": 1.87, "rev-vdW-DF2": 1.55, "RPBE": 1.43}], "agreement": {"margin": 0.03, "all methods but RPBE and ωB97M-V on a cluster": {"on_each_member's_sign": {"agree": 2, "disagree": 0}, "on_each_pair's_order": {"agree": 1, "disagree": 0}}, "all methods": {"on_each_member's_sign": {"agree": 2, "disagree": 0}, "on_each_pair's_order": {"agree": 1, "disagree": 0}}, "HSE06-D3(BJ) against r²SCAN+rVV10": {"on_each_member's_sign": {"agree": 2, "disagree": 0}, "on_each_pair's_order": {"agree": 1, "disagree": 0}, "mean_difference": -0.03, "mean_absolute_difference_as_percent_of_the_mean_size": 1.5, "mean_absolute_difference_in_changes_between_members_as_percent_of_their_mean_size": 11.1}, "rev-vdW-DF2 against r²SCAN+rVV10": {"on_each_member's_sign": {"agree": 2, "disagree": 0}, "on_each_pair's_order": {"agree": 1, "disagree": 0}, "mean_difference": -0.39, "mean_absolute_difference_as_percent_of_the_mean_size": 19.5, "mean_absolute_difference_in_changes_between_members_as_percent_of_their_mean_size": 33.3}, "RPBE against r²SCAN+rVV10": {"on_each_member's_sign": {"agree": 2, "disagree": 0}, "on_each_pair's_order": {"agree": 1, "disagree": 0}, "mean_difference": -0.535, "mean_absolute_difference_as_percent_of_the_mean_size": 26.7, "mean_absolute_difference_in_changes_between_members_as_percent_of_their_mean_size": 61.1}}}, {"quantity": "the reaction energy, in eV", "methods_and_checks": [{"for": ["H"], "about": "Plane-wave PAW DFT on slabs in the DFT code, with no zero-point terms. A learned potential proposed the structures, r²SCAN+rVV10 converged them, and any other method is a single point on those. This sort of step missed our check against measurements. Against 6 measured barriers to the desorption of H₂ from Si, Ge and diamond, and of HCl and HBr from Ge, with zero-point terms added and the lowest of our mechanisms for each, r²SCAN+rVV10 was off by 0.33 eV on average (15% of their mean size), and too high in 4. On the same structures the error was 0.34 eV (15%) in HSE06-D3(BJ), 0.43 eV (19%) in rev-vdW-DF2, 0.49 eV (21%) in RPBE. Of 8 differences over 0.3 eV between those cases, r²SCAN+rVV10 had the right sign in 8, and was off by 0.63 eV (39%) on average. Most of the references rest on desorption peaks with an assumed prefactor, and are uncertain by about 15%. The largest misses, on diamond, are each for one mechanism. RPBE has no dispersion term, so can put a state that dispersion binds, as it does a large adsorbed molecule, far too high. The methods' agreement is therefore also counted without it. A value “on a cluster” is a hybrid's on the slab, corrected to the named method on a cluster that is cut from it, and so isn't independent of that hybrid's."}, {"for": ["none"], "about": "Plane-wave PAW DFT on slabs in the DFT code, with no zero-point terms. A learned potential proposed the structures, r²SCAN+rVV10 converged them, and any other method is a single point on those. This sort of step missed our check against measurements. Against 6 measured barriers to the desorption of H₂ from Si, Ge and diamond, and of HCl and HBr from Ge, with zero-point terms added and the lowest of our mechanisms for each, r²SCAN+rVV10 was off by 0.33 eV on average (15% of their mean size), and too high in 4. On the same structures the error was 0.34 eV (15%) in HSE06-D3(BJ), 0.43 eV (19%) in rev-vdW-DF2, 0.49 eV (21%) in RPBE. Of 8 differences over 0.3 eV between those cases, r²SCAN+rVV10 had the right sign in 8, and was off by 0.63 eV (39%) on average. Most of the references rest on desorption peaks with an assumed prefactor, and are uncertain by about 15%. The largest misses, on diamond, are each for one mechanism. RPBE has no dispersion term, so can put a state that dispersion binds, as it does a large adsorbed molecule, far too high. The methods' agreement is therefore also counted without it."}], "members": [{"member": "H", "r²SCAN+rVV10": 2.09, "HSE06-D3(BJ)": 2.07, "rev-vdW-DF2": 1.67, "RPBE": 1.37, "ωB97M-V on a cluster": 2.13}, {"member": "none", "r²SCAN+rVV10": 1.91, "HSE06-D3(BJ)": 1.87, "rev-vdW-DF2": 1.55, "RPBE": 1.22}], "agreement": {"margin": 0.03, "all methods but RPBE and ωB97M-V on a cluster": {"on_each_member's_sign": {"agree": 2, "disagree": 0}, "on_each_pair's_order": {"agree": 1, "disagree": 0}}, "all methods": {"on_each_member's_sign": {"agree": 2, "disagree": 0}, "on_each_pair's_order": {"agree": 1, "disagree": 0}}, "HSE06-D3(BJ) against r²SCAN+rVV10": {"on_each_member's_sign": {"agree": 2, "disagree": 0}, "on_each_pair's_order": {"agree": 1, "disagree": 0}, "mean_difference": -0.03, "mean_absolute_difference_as_percent_of_the_mean_size": 1.5, "mean_absolute_difference_in_changes_between_members_as_percent_of_their_mean_size": 11.1}, "rev-vdW-DF2 against r²SCAN+rVV10": {"on_each_member's_sign": {"agree": 2, "disagree": 0}, "on_each_pair's_order": {"agree": 1, "disagree": 0}, "mean_difference": -0.39, "mean_absolute_difference_as_percent_of_the_mean_size": 19.5, "mean_absolute_difference_in_changes_between_members_as_percent_of_their_mean_size": 33.3}, "RPBE against r²SCAN+rVV10": {"on_each_member's_sign": {"agree": 2, "disagree": 0}, "on_each_pair's_order": {"agree": 1, "disagree": 0}, "mean_difference": -0.705, "mean_absolute_difference_as_percent_of_the_mean_size": 35.2, "mean_absolute_difference_in_changes_between_members_as_percent_of_their_mean_size": 16.7}}}]}